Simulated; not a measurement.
{"formula": "LaVON", "space_group": "P4/nmm", "property": "relaxed structure and formation energy", "method": {"name": "r²SCAN", "program": "dft", "known_error": "On compounds other than oxides and halides in our tests, it missed measured formation enthalpies by 0.06 eV per atom and volumes by 1.6% on average. Its competing phases and elements may have used any of our builds. Put on one zero, their energies agreed within 0.13 meV per atom in nine of ten, but about one magnetic run in fifty ended in another state."}, "notes": ["The hull is built from a list of measured and predicted phases of these elements, in the same method. Most of those were relaxed by a learned potential and then loosely by DFT, which in a few left the potential's cell as it was.", "In our tests the cohesive energies of 22 transition metals missed by 0.4 eV per atom on average, and a compound carries its elements' errors in proportion.", "The states at the Fermi level are averaged over about 0.1 eV.", "The formation energy is relative to double hcp La, bcc V, O₂ molecules and N₂ molecules.", "Our list of phases has no other structure of this formula, so none was compared."], "caution": "Some of these results are doubtful; see the notes after them.", "structure": {"origin_choice": 2, "cell": {"a": 3.916, "c": 8.622}, "sites": [["La", "2c", 0.25, 0.25, 0.3501], ["V", "2a", 0.75, 0.25, 0], ["O", "2b", 0.75, 0.25, 0.5], ["N", "2c", 0.25, 0.25, 1.0449]], "relaxed_in": "r²SCAN", "before_relaxation": {"source": "a calculated one from the Open Quantum Materials Database", "space_group": "P4/nmm", "origin_choice": 2, "cell": {"a": 4.02, "c": 7.747}, "sites": [["La", "2c", 0.25, 0.25, 0.3402], ["V", "2a", 0.75, 0.25, 0], ["O", "2b", 0.75, 0.25, 0.5], ["N", "2c", 0.25, 0.25, 0.9214]]}}, "values": {"formation_energy_eV_per_atom": -2.084, "energy_above_hull_meV_per_atom": 214, "cohesive_energy_eV_per_atom": 6.14, "band_gap_eV": 0.0, "states_at_fermi_level_per_eV_per_atom": 0.39, "unenhanced_sommerfeld_coefficient_mJ_per_K2_per_mol_of_atoms": 0.91, "density_g_per_cm3": 5.52, "volume_Å3_per_atom": 16.53, "magnetic_order": "none", "dimensions_of_bonding": 3, "is_polar": false, "nearest_neighbours_Å": {"V–N": 2.0, "La–O": 2.35}, "neighbours": {"La": "4 O at 2.35 Å, 1 N at 2.63 Å and 4 V at 3.60 Å", "V": "4 N at 2.00 Å, 4 V at 2.77 Å and 4 La at 3.60 Å", "O": "4 La at 2.35 Å", "N": "4 V at 2.00 Å and 1 La at 2.63 Å"}, "shortest_distances_of_other_pairs_Å": {"La–La": 3.79}, "lowest_mixture_of_other_formulas": [{"formula": "La2O3", "space_group": "P-3m1", "share_of_atoms": 0.417, "formation_energy_eV_per_atom": -3.683, "structure_is_from": "the Materials Project"}, {"formula": "V2N", "space_group": "P-31m", "share_of_atoms": 0.25, "formation_energy_eV_per_atom": -1.094, "structure_is_from": "the Materials Project"}, {"formula": "La2VN3", "space_group": "C2/c", "share_of_atoms": 0.25, "formation_energy_eV_per_atom": -1.508, "structure_is_by_analogy": true}, {"formula": "VN", "space_group": "P-6m2", "share_of_atoms": 0.083, "formation_energy_eV_per_atom": -1.355, "structure_is_from": "the Materials Project"}], "energy_above_that_mixture_meV_per_atom": 214}, "notes_on_the_results": {"notes": ["DFT reaches this structure both by itself and after a learned potential has taken the relaxation's first steps. No distortion of lower symmetry was looked for, except any that an order of spins or orbitals brings, so the crystal may be unstable against one.", "The crystal's relaxation moved far from the starting structure.", "Through its 4 O and 1 N, La shares edges with 4 La, and corners with 4 La (La–O–La 113°) and 4 V. Through its 4 N, V shares edges with 4 V, and corners with 4 La and 4 V (V–N–V 158°).", "No lower state came from starting with parallel or opposed spins."]}, "run_times": {"relaxation_and_ground_state": ["The learned potential PET-OMat, first guess at the structure, which DFT may not use (8 atoms): 10 s on 4 vCPUs (AMD EPYC).", "r²SCAN single point, 10 runs (8 atoms): from 9 s (384 k-points, light settings) to 23 s (384 k-points, spin-polarised, light settings) on 4 vCPUs (AMD EPYC), summing to 2.3 min.", "r²SCAN single point, 3 runs (16 atoms, spin-polarised, light settings): from 8 s (200 k-points) to 17 s (192 k-points) on 16 vCPUs (AMD EPYC), summing to 35 s.", "r²SCAN relaxation, 4 runs (8 atoms): from 8 s (100 k-points, 2 steps) to 59 s (128 k-points, spin-polarised, 17 steps) on 4 vCPUs (AMD EPYC), summing to 2.1 min.", "r²SCAN single point with band energies (8 atoms, 384 k-points, bands at 164 k-points): 16 s on 4 vCPUs (AMD EPYC).", "Together these used 28 vCPU-minutes."]}}